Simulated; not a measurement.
{"fragment": "Al(EtCp)I2", "formula": "AlC7H9I2", "abbreviations": {"EtCp": "ethylcyclopentadienyl, C7H9"}, "face": "Ni₂Al₃(10-11)", "about": "Part of a network of reactions for the thermal atomic layer deposition of Ni2Al3 on itself. The slab was cut from the crystal at rev-vdW-DF2's lattice (a = 4.023, c = 4.895 Å), and is 8.5 Å thick, with its lowest 56% of atoms held and Al outermost. In rev-vdW-DF2 it had the lowest surface energy of 27 endings of 9 low-index faces that aren't polar, each in its smallest cell, at chemical potentials midway between those of the film's equilibria with its two neighbouring solids. In rev-vdW-DF2's tests of this slab with Cl, CO and an adatom, a finer k-mesh than the energies' moved an energy of adsorption by up to 0.01 eV (0.9%), a wider cell (where the site was the same) by 0.01 eV (0.9%), and more held layers by 0.04 eV (2.9%), where the percentages are of those energies' mean size.", "method": "Plane-wave PAW DFT. rev-vdW-DF2 made the structures and vibrations, from starts that learned potentials proposed, and r²SCAN+rVV10, optB88-vdW and RPBE are single points on those structures. optB88-vdW is close kin to rev-vdW-DF2, so their agreement shows little, and RPBE has no dispersion, so it binds large fragments too weakly. A star marks what is adsorbed. Each fragment is alone in its cell on a clean face, where a film that grows is crowded and rough. Energies are electronic, with no zero-point energy unless they say so. The slab is Al96Ni48, with its lowest 80 atoms held, in a cell of 1.93 nm² by 27.5 Å, with a dipole correction. Its k-mesh is 2×2 shifted for structures and 3×3 for energies, which are extrapolated from a Gaussian smearing of 0.2 eV. Each energy had a search for lower electronic states. rev-vdW-DF2's also tested for a magnet, and the other methods have spin only where it found one. Free molecules and solids were relaxed in rev-vdW-DF2 too, in cells and meshes of their own, and each method has one cutoff for them and the slab. Atoms count as bonded within 1.22 times the sum of their covalent radii plus 0.1 Å, and hollows of different stacking aren't told apart. Wavenumbers are with the slab held still, so by the reduced mass the stretch of a bond to one of its atoms is too low, by up to about half where that atom is much the lighter.", "search": "The learned potential PET-MAD relaxed 112 starts, which were made by docking it at random sites. It then tried 96 changes to the lowest. Another learned potential relaxed 144 more starts. DFT relaxed 5 of the proposed structures.", "known_errors": ["Against 9 binding energies of H, O and small molecules on Ru, Rh and Ir, derived from measurements, the mean absolute error was 0.33 eV (29% of the mean size) in rev-vdW-DF2, 0.49 (43%) in r²SCAN+rVV10, 0.33 (29%) in optB88-vdW and 0.29 (25%) in RPBE. In rev-vdW-DF2, all of them were too strong. RPBE's error is mostly that of NH₃ and two alkanes, which it binds too weakly or not at all. In rev-vdW-DF2, 7 differences between them of over 0.2 eV (0.61 on average) were 25% off, and 100% had the right sign. So rev-vdW-DF2 missed our pass mark (0.2 eV and 25%, with differences under 50% off and 85% right in sign). Trends between faces are barely tested. No measured case had a halogen, a precursor or a large ligand, or was on Mo or a compound.", "In all 26 whole reactions that were checked against tabulated enthalpies (of metal halides, carbonyls and RuO₄), all four methods put the way from the gaseous precursor to the film too far uphill, by a mean 1.6 to 1.9 eV a molecule (47% to 57% of the mean size). Their spread doesn't show this error, and how it's shared among the steps is unknown.", "A random 75 early fragments were searched again, about three times as hard and from another seed. In rev-vdW-DF2 that found a state over 0.1 eV lower (3% of a mean formation energy) in 6 of them, by at most 0.8 eV. The larger ones among them had had about 50 to 65 starts on PET-MAD, where later ones have 112."], "first_starts_that_became_something_else_on_PET-MAD": {"Al(EtCp)* + 2 I*": 39, "Al(EtCp)I* + I*": 26}, "adsorption_energy_eV": {"reaction": "Al(EtCp)I2(g) → Al(EtCp)I2*", "rev-vdW-DF2": -2.92, "r²SCAN+rVV10": -2.86, "optB88-vdW": -3.03, "RPBE": -1.22, "range": "1.81 eV, 72% of their mean size (0.17 eV without RPBE)", "signs": "agree"}, "formation_energy_eV": {"reaction": "Al(solid) + 7 CH4(g) + 2 HI(g) → Al(EtCp)I2* + 10.5 H2(g)", "rev-vdW-DF2": 2.01, "r²SCAN+rVV10": 2.8, "optB88-vdW": 1.7, "RPBE": 4.87, "range": "3.17 eV, 111% of their mean size (1.10 eV without RPBE)", "signs": "agree"}, "desorption": {"about": "Whole, by detailed balance with an ideal gas, assuming that every collision sticks with no barrier, on 15 sites a nm². It may react sooner. The adsorbate's atoms vibrate harmonically on a rigid slab, with imaginary modes and those under 50 cm⁻¹ raised to that, which understates the entropy of what is loosely bound.", "°C": [200, 300, 400], "rev-vdW-DF2_zero_point_change_on_adsorbing_eV": -0.09, "free_energy_of_adsorption_at_10_Pa_eV": {"rev-vdW-DF2": [-1.54, -1.24, -0.95], "r²SCAN+rVV10": [-1.48, -1.18, -0.89], "optB88-vdW": [-1.65, -1.35, -1.06], "RPBE": [0.16, 0.45, 0.75]}, "log10_rate_constant_per_s": {"rev-vdW-DF2": [-12.8, -7.4, -3.6], "r²SCAN+rVV10": [-12.1, -6.8, -3.1], "optB88-vdW": [-14.0, -8.3, -4.4], "RPBE": [5.3, 7.6, 9.1], "range": [19.3, 15.9, 13.5], "range_without_RPBE": [1.9, 1.5, 1.3]}}, "in_rev-vdW-DF2": {"bonded": "Al to 2 Al; C to 1 Al (×3); I to 1 Al (×2)", "bonds_to_the_slab_Å": {"Al1–Al(s)": [2.64, 2.76], "C12–Al(s)": [2.08], "C14–Al(s)": [2.05], "C16–Al(s)": [2.5], "I18–Al(s)": [3.08], "I19–Al(s)": [2.92]}, "own_bonds_Å": {"C2–C6": 1.53, "C6–C9": 1.49, "Al1–C10": 2.03, "C9–C10": 1.49, "C10–C12": 1.56, "C12–C14": 1.56, "C9–C16": 1.38, "C14–C16": 1.5, "Al1–I18": 2.68, "Al1–I19": 2.81}, "bader_charge_e": -2.27, "bader_charges_e": {"Al1": 1.1, "C2": 0.02, "C6": 0.04, "C9": -0.03, "C10": -0.59, "C12": -0.58, "C14": -0.56, "C16": -0.27, "I18": -0.71, "I19": -0.71}, "work_function_eV": {"clean": 3.88, "with_it": 3.89}, "largest_move_of_a_slab_atom_Å": 0.42, "wavenumbers_cm-1": "24 34 44 52 52 64 73 83 113 131 152 191 207 219 253 257 288 369 403 462 549 569 611 718 740 795 819 866 886 915 939 975 987 999 1043 1056 1106 1160 1183 1194 1243 1254 1345 1363 1384 1444 1448 1509 2842 2861 2873 2923 2929 2954 2990 3014 3033", "poses_and_their_eV_above_it_on_the_structures_mesh": [["Al to 2 Al; C to 1 Al (×3); I to 1 Al (×2)", 0.0], ["Al to 1 Al; I to 1 Al (×2)", 0.1], ["Al to 1 Al; I to 1 Al; I to 2 Al", 0.27]], "structure_Å": "Al1 0.00 0.00 2.16; C2 1.19 4.75 3.77; H3 0.45 5.20 4.44; H4 1.17 5.32 2.82; H5 2.18 4.88 4.21; C6 0.90 3.27 3.53; H7 0.98 2.70 4.47; H8 1.68 2.84 2.87; C9 -0.43 2.95 2.93; C10 -1.00 1.58 2.95; H11 -1.09 1.27 4.01; C12 -2.38 1.68 2.21; H13 -3.17 1.19 2.80; C14 -2.64 3.21 2.05; H15 -3.43 3.58 2.74; C16 -1.33 3.85 2.39; H17 -1.21 4.93 2.50; I18 -1.48 -2.04 3.07; I19 2.70 -0.37 2.88; Al(s) 0.26 1.42 -0.19; Al(s) 0.67 -1.24 -0.07; Al(s) -2.51 0.93 0.27; Al(s) -3.21 3.71 0.15; Al(s) -0.28 4.06 0.13; Al(s) -1.98 -1.85 0.04; Al(s) 3.58 -0.83 0.13"}, "doubts": ["Some of these results are doubtful; see the notes after them."], "notes_on_the_results": {"doubts": ["It has a ring that lies on the slab, and holds its Al by only one carbon, so it's well on the way to splitting.", "In DFT 1 of its 5 starts didn't stay whole, and the lowest of those became Al(EtCp)I* + I*, so this minimum may be a high and short-lived one, whose energy is no guide to how strongly the face binds it."]}, "run_times": ["a search for a fragment's poses with the learned potential PET-MAD (163 atoms): 1,568 s on 16 vCPUs (AMD EPYC).", "relaxations with a learned potential, and not DFT (163 atoms): 42 s on one shared H100.", "rev-vdW-DF2 relaxation of a slab, 6 runs (144 to 163 atoms): 128 to 1,079 s each on 16 vCPUs (AMD EPYC, Intel Xeon).", "rev-vdW-DF2 single point on a slab, with a search for lower electronic states, 2 runs (144 atoms): 99 to 707 s each on 16 vCPUs (AMD EPYC, Intel Xeon).", "r²SCAN+rVV10 single point on a slab, with a search for lower electronic states, 2 runs (144 to 163 atoms): 380 to 895 s each on 16 vCPUs (Intel Xeon).", "optB88-vdW single point on a slab, with a search for lower electronic states, 2 runs (144 to 163 atoms): 102 to 276 s each on 16 vCPUs (AMD EPYC, Intel Xeon).", "RPBE single point on a slab, with a search for lower electronic states, 2 runs (144 to 163 atoms): 76 to 211 s each on 16 vCPUs (AMD EPYC, Intel Xeon).", "a run of the DFT code that needed more memory, 2 runs (163 atoms): 376 to 765 s each on 16 vCPUs (AMD EPYC, Intel Xeon).", "rev-vdW-DF2 single point on a slab, with a search for lower electronic states, 2 runs (163 atoms): 484 to 509 s each on 32 vCPUs (Intel Xeon).", "rev-vdW-DF2 force constants of an adsorbate by finite differences in the DFT code, 4 runs (163 atoms): 861 to 1,894 s each on 16 vCPUs (AMD EPYC, Intel Xeon)."]}